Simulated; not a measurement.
{"formula": "BaAg(SO4)2", "space_group": "C2/m", "property": "relaxed structure and formation energy", "method": {"name": "r²SCAN", "program": "dft", "known_error": "On oxides and halides in our tests, it missed measured formation enthalpies by 0.07 eV per atom and volumes by 1% on average. Its competing phases and elements may have used any of our builds. Put on one zero, their energies agreed within 0.13 meV per atom in nine of ten, but about one magnetic run in fifty ended in another state."}, "notes": ["A learned potential took the relaxation's first steps, and DFT finished it. No distortion of lower symmetry was looked for, except any that an order of spins or orbitals brings, so the crystal may be unstable against one.", "The hull is built from a list of measured and predicted phases of these elements, in the same method. Most of those were relaxed by a learned potential and then loosely by DFT, which in a few left the potential's cell as it was.", "In our tests the cohesive energies of 22 transition metals missed by 0.4 eV per atom on average, and a compound carries its elements' errors in proportion.", "A label such as O1 counts that element's sites, in the structure's order.", "Our list of phases has no other structure of this formula, so none was compared.", "Its gap is called direct or indirect in the zone of the magnetic cell, which is twice as large as the crystal's primitive cell and folds its bands.", "r²SCAN can choose the wrong magnetic order, or give one to a crystal that really has none."], "caution": "Some of these results are doubtful; see the notes after them.", "structure": {"cell": {"a": 8.626, "b": 5.254, "c": 8.009, "beta": 92.51}, "sites": [["Ag", "2a", 0, 0, 0], ["Ba", "2c", 0, 0, 0.5], ["S", "4i", 0.3878, 0, 0.7776], ["O", "4i", 0.276, 0, 0.9053], ["O", "4i", 0.321, 0, 0.6029], ["O", "8j", 0.0087, 0.2694, 0.2082]], "relaxed_in": "r²SCAN", "before_relaxation": {"source": "a calculated one, made by putting other elements into a structure from the Materials Project or the Crystallography Open Database and relaxing it with the learned potential PET-OMat", "space_group": "C2/m", "cell": {"a": 8.969, "b": 5.309, "c": 8.098, "beta": 94.08}, "sites": [["Ag", "2a", 0, 0, 0], ["Ba", "2c", 0, 0, 0.5], ["S", "4i", 0.3807, 0, 0.7745], ["O", "4i", 0.2721, 0, 0.8976], ["O", "4i", 0.3163, 0, 0.5983], ["O", "8j", 0.0182, 0.2696, 0.2095]]}}, "values": {"formation_energy_eV_per_atom": -1.69, "energy_above_hull_meV_per_atom": 43, "cohesive_energy_eV_per_atom": 4.48, "band_gap_eV": 0.87, "gap_is_direct": false, "least_direct_gap_eV": 0.91, "density_g_per_cm3": 4.01, "volume_Å3_per_atom": 15.11, "magnetic_order": "antiferromagnetic", "kind_of_order_is_decided_in_this_method": true, "net_moment_μB_per_formula_unit": 0.0, "dimensions_of_bonding": 3, "is_polar": false, "nearest_neighbours_Å": {"S–O": 1.44, "Ag–O": 2.19, "Ba–O": 2.74}, "neighbours": {"Ag": "6 O (4 at 2.19 and 2 at 2.53 Å) [AgO₆ octahedron, uneven bonds, angles 77 to 103°]", "Ba": "10 O (4 at 2.74, 2 at 2.85 and 4 at 3.17 Å)", "S": "4 O (1 at 1.44, 1 at 1.49 and 2 at 1.51 Å)", "O1": "1 S at 1.44 Å and 1 Ag at 2.53 Å (S–O–Ag 152°)", "O2": "1 S at 1.49 Å and 3 Ba (1 at 2.85 and 2 at 3.17 Å)", "O3": "1 S at 1.51 Å, 1 Ag at 2.19 Å (S–O–Ag 125°) and 1 Ba at 2.74 Å"}, "lowest_mixture_of_other_formulas": [{"formula": "BaSO4", "space_group": "Pnma", "share_of_atoms": 0.5, "formation_energy_eV_per_atom": -2.453, "structure_is_from": "the Materials Project"}, {"formula": "AgSO4", "space_group": "C2/c", "share_of_atoms": 0.5, "formation_energy_eV_per_atom": -1.013, "structure_is_from": "the Materials Project"}], "energy_above_that_mixture_meV_per_atom": 43}, "notes_on_the_results": {"notes": ["Through its 6 O, Ag shares edges with 2 Ba, and corners with 6 S. Through its 10 O, Ba shares edges with 2 Ag, 6 Ba and 4 S, and corners with 2 S. Through its 4 O, S shares edges with 2 Ba, and corners with 3 Ag and 1 Ba.", "The formation energy is relative to fcc Ag, bcc Ba, orthorhombic S₈ and O₂ molecules.", "Without a U, the gap in r²SCAN of a compound with moments on an open d shell can be several times too narrow."]}, "run_times": {"relaxation_and_ground_state": ["The learned potential PET-MAD, first guess at the structure, which DFT may not use (12 atoms): 13 s on 4 vCPUs (AMD EPYC).", "r²SCAN single point, 6 runs (12 atoms): from 8 s (108 k-points, light settings) to 17 s (120 k-points, spin-polarised, light settings) on 4 vCPUs (AMD EPYC), summing to 88 s.", "r²SCAN single point, 8 runs (spin-polarised): from 10 s (24 atoms, 60 k-points, light settings) to 21 s (24 atoms, 112 k-points) on 16 vCPUs (AMD EPYC), summing to 1.8 min.", "r²SCAN relaxation, 2 runs (spin-polarised): 14 s (12 atoms, 108 k-points, 6 steps) and 23 s (24 atoms, 54 k-points, 5 steps) on 16 vCPUs (AMD EPYC).", "r²SCAN single point with band energies, 2 runs (24 atoms, 112 k-points, spin-polarised): 34 s (bands at 75 k-points) and 46 s (bands at 215 k-points) on 16 vCPUs (AMD EPYC).", "Together these used 67 vCPU-minutes."]}}